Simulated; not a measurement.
{"formula": "Ag2Au2Bi", "space_group": "C2/m", "property": "electric field gradients and quadrupole couplings", "method": {"name": "r²SCAN", "program": "dft", "known_error": "These runs use's own PAW data, which differ from the ground state's."}, "notes": ["Spin–orbit coupling is left out, which can move the gradients at and beside Au and Bi. In our tests it moved some heavy elements' by next to nothing, and Bi's in Bi₂Se₃ by over half."], "caution": "Some of these results are doubtful; see the notes after them.", "values": {"sites": {"Ag": {"Vzz_1e21_V_per_m2": 1.2, "asymmetry": 0.14}, "Au": {"Vzz_1e21_V_per_m2": -4.46, "asymmetry": 0.04, "isotope": "197Au", "quadrupole_coupling_size_MHz": 59.0, "highest_NQR_line_MHz": 29.5}, "Bi": {"Vzz_1e21_V_per_m2": -15.3, "asymmetry": 0.18, "Vzz_axis": "at 74° to its shortest bond (to Au)", "isotope": "209Bi", "quadrupole_coupling_size_MHz": 156, "highest_NQR_line_MHz": 25.9}}}, "structure": {"cell": {"a": 9.596, "b": 4.247, "c": 6.74, "beta": 133.8}, "sites": [["Ag", "4i", 0.1918, 0, 0.5983], ["Au", "4i", 0.4081, 0, 0.2172], ["Bi", "2a", 0, 0, 0]], "relaxed_in": "r²SCAN", "starting_structure": "a calculated one from the Alexandria database"}, "ground_state": {"method": "r²SCAN", "program": "dft", "energy_above_hull_meV_per_atom": 105, "magnetic_order": "none"}, "notes_on_the_results": {"notes": ["The gradients are for atoms at rest. Vzz is the tensor's principal value of largest size. A coupling is the size of eQVzz/h, for the isotope's tabulated quadrupole moment Q (Stone, IAEA, INDC(NDS)-0833, 2021, and for Bi arXiv:2503.19488).", "By Löwdin's projections in the DFT code, Bi's p orbital along the axis of Vzz holds 1.23 electrons, and the two across it 1.16 each on average. These counts move charge from anions to cations, so they compare only between sites with like neighbours, and to about 0.03 electron. In our tests an imbalance of under 0.2 electron followed the gradient poorly.", "The gradient at Au is less sure than the known error says. Those of linear gold(I) were 11 to 38% too small, and those of square-planar gold(III) up to 1.9 mm/s off, most of all where the measured one is near zero.", "At Ag and Au, a coarser mesh of k-points may change the gradient by up to a quarter, or by 0.04 × 10²¹ V/m² where it is small."]}, "run_times": {"this_property": ["r²SCAN single point with electric field gradients (5 atoms, 4,320 k-points): 91 s on 16 vCPUs (Intel Xeon).", "r²SCAN single point with electric field gradients on a coarser k-mesh as a check (5 atoms, 2,048 k-points): 35 s on 4 vCPUs (Intel Xeon).", "r²SCAN single point (5 atoms, 900 k-points): 51 s on 4 vCPUs (Intel Xeon).", "Together these used 30 vCPU-minutes."]}}